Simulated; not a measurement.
{"formula": "VS2", "space_group": "R-3m", "property": "Bader charges", "method": {"name": "r²SCAN+rVV10, with Bader's analysis of the density", "program": "our DFT code", "known_error": "In our tests on over 100 crystals, our DFT code's and VASP's mean charges of an element differed by 0.01 e in the median, and by about 0.3 e at most, in perchlorates, where our DFT code's match a calculation with all the electrons."}, "notes": ["A Bader charge is not an oxidation state: in a salt it's usually smaller, and in an alloy it also counts how the atoms share the space.", "Our own script averages the atoms' charges, and gives any maximum of the density on a bond between two like atoms of a non-metal or metalloid to those atoms.", "Electrons between the atoms, as in an electride, count as an atom's unless the density has a maximum there.", "The remaining notes are on the crystal's structure and ground state.", "r²SCAN+rVV10 can give a metal moments that are too large, or that the real one lacks, and can choose the wrong order."], "caution": "The crystal's structure or ground state is in some doubt; see the notes after the results.", "values": {"mean_charges_e": {"V": 1.58, "S": -0.79}, "mean_basin_volumes_Å3": {"V": 8.6, "S": 22.8}}, "structure": {"cell": {"a": 3.247, "c": 17.826}, "sites": [["V", "3a", 0, 0, 0], ["S", "6c", 0, 0, 0.2533]], "relaxed_in": "r²SCAN+rVV10", "starting_structure": "a calculated one from the Alexandria database"}, "ground_state": {"method": "r²SCAN+rVV10", "program": "our DFT code", "energy_above_hull_meV_per_atom": 34, "magnetic_order": "ferromagnetic", "kind_of_order_is_decided_in_this_method": false}, "notes_on_the_results": {"notes": ["The remaining notes are on the crystal's structure and ground state.", "Another structure of this formula, one from the Materials Project in space group P6_3/mmc, lies 20 meV per atom below the crystal.", "The magnetic order is undecided, since the lowest states are too close to rank with confidence.", "The V ions lie on a symmetry axis and, by a rough count from the net moment, may have their d level partly filled, and no run started from a Jahn–Teller distortion that alternates from ion to ion. So r²SCAN+rVV10 could have missed a gap that needs such a distortion, or an order of the orbitals or charges.", "The ground state's bands, in r²SCAN+rVV10, touch or overlap only slightly, and that functional can close a real gap."]}, "run_times": {"this_property": ["Our DFT code, r²SCAN+rVV10 single point with Bader charges (3 atoms, 4,800 k-points, spin-polarised): 15 s on 16 vCPUs (AMD EPYC)."]}}